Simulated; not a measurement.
{"formula": "CdGeBi2", "space_group": "I-42d", "property": "band gap", "method": {"name": "HSE06, without phonons or spin–orbit coupling, but for the values that name the coupling", "program": "dft", "known_error": "In our tests HSE06 closed several narrow gaps, of up to 0.3 eV, and an optical one of 0.75 eV. A zero can also be false where the real crystal has a lower symmetry."}, "structure": {"cell": {"a": 6.588, "c": 12.605}, "sites": [["Cd", "4a", 0, 0, 0], ["Ge", "4b", 0, 0, 0.5], ["Bi", "8d", 0.2674, 0.25, 0.125]], "relaxed_in": "r²SCAN+rVV10", "starting_structure": "a calculated one from the Alexandria database"}, "values": {"band_gap_eV": 0.0, "band_gap_with_spin_orbit_eV": 0.0}, "ground_state": {"method": "r²SCAN+rVV10", "program": "dft", "energy_above_hull_meV_per_atom": 167, "band_gap_eV": 0.0, "band_gap_with_spin_orbit_eV": 0.0, "magnetic_order": "none"}, "notes_on_the_results": {"notes": ["The bands touch, cross or nearly do, so any gap is under 0.05 eV.", "The band edges aren't followed once the gap has closed, so how far the bands overlap or have crossed is unknown.", "When HSE06 is made self-consistent with spin–orbit coupling, any gap is still under 0.05 eV.", "The remaining notes are on the crystal's structure and ground state.", "Spin–orbit coupling takes the ground state's density of states at the Fermi level from 0.07 to 0.15 per eV per atom."]}, "run_times": {"this_property": ["HSE06 single point with band energies (8 atoms, 75 k-points, bands at 7 k-points): 42 s on 16 vCPUs (AMD EPYC).", "HSE06+SOC single point with band energies (8 atoms, 75 k-points, bands at 2 k-points): 3.5 min on 32 vCPUs (AMD EPYC).", "Together these used 2.0 vCPU-hours."]}}